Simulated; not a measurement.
{"formula": "Mg2Au9", "space_group": "C2/m", "property": "Mössbauer parameters", "of": {"nucleus": "197Au"}, "method": {"name": "r²SCAN", "program": "dft", "known_error": "Those of linear gold(I) were 11 to 38% too small, and those of square-planar gold(III) up to 1.9 mm/s off, most of all where the measured one is near zero."}, "notes": ["Spin–orbit coupling is left out, which can move the gradients at and beside Au. In our tests it moved some heavy elements' by next to nothing, and Bi's in Bi₂Se₃ by over half.", "Where the asymmetry is near 1, the signs and Vzz's axis say little."], "caution": "Some of these results are doubtful; see the notes after them.", "values": {"sites": {"Au1": {"isomer_shift_mm_per_s": null, "quadrupole_splitting_mm_per_s": -1.47, "Vzz_1e21_V_per_m2": -13.4, "asymmetry": 0.44, "Vzz_axis": "at 40° to its shortest bond (to Au)"}, "Au2": {"isomer_shift_mm_per_s": null, "quadrupole_splitting_mm_per_s": -0.78, "Vzz_1e21_V_per_m2": -7.07, "asymmetry": 0.51, "Vzz_axis": "at 45° to its shortest bond (to Au)"}, "Au3": {"isomer_shift_mm_per_s": null, "quadrupole_splitting_mm_per_s": 0.69, "Vzz_1e21_V_per_m2": 6.24, "asymmetry": 0.47, "Vzz_axis": "at 77° to its shortest bond (to Au)"}, "Au4": {"isomer_shift_mm_per_s": null, "quadrupole_splitting_mm_per_s": -0.68, "Vzz_1e21_V_per_m2": -5.78, "asymmetry": 0.86, "Vzz_axis": "at 82° to its shortest bond (to Mg)"}, "Au5": {"isomer_shift_mm_per_s": null, "quadrupole_splitting_mm_per_s": -0.82, "Vzz_1e21_V_per_m2": -7.38, "asymmetry": 0.57, "Vzz_axis": "along b"}}}, "structure": {"cell": {"a": 14.845, "b": 4.103, "c": 6.526, "beta": 106.15}, "sites": [["Mg", "4i", 0.362, 0, 0.8151], ["Au", "2a", 0, 0, 0], ["Au", "4i", 0.0891, 0, 0.4479], ["Au", "4i", 0.1825, 0, 0.9085], ["Au", "4i", 0.2706, 0, 0.365], ["Au", "4i", 0.4539, 0, 0.2609]], "relaxed_in": "r²SCAN", "starting_structure": "a guess, made by putting other elements into another crystal's structure, and relaxing or resizing it with learned potentials"}, "ground_state": {"method": "r²SCAN", "program": "dft", "energy_above_hull_meV_per_atom": 0, "magnetic_order": "none"}, "notes_on_the_results": {"notes": ["The parameters are for atoms at rest. Velocities are for the γ ray of 77.3 keV. The splitting has the sign of eQVzz, for the ground level's tabulated quadrupole moment Q of +547 mb (Stone, IAEA, INDC(NDS)-0833, 2021). A site's number counts its element's sites in the structure's order.", "At Au1 the isomer shift comes out as +1.13 mm/s.", "At Au2 the isomer shift comes out as +0.38 mm/s.", "At Au3 the isomer shift comes out as +0.65 mm/s.", "At Au3, a coarser mesh of k-points changes the quadrupole splitting by 0.07 mm/s.", "At Au4 the isomer shift comes out as +0.74 mm/s.", "At Au5 the isomer shift comes out as +0.53 mm/s.", "At Au5, a coarser mesh of k-points changes the quadrupole splitting by 0.05 mm/s.", "By Löwdin's projections in the DFT code, Au1's d orbitals hold 9.79 electrons, and dxy + dx²−y² − (dxz + dyz)/2 − dz² is +0.02, with z along the axis of Vzz; Au2's d orbitals hold 9.79 electrons, and dxy + dx²−y² − (dxz + dyz)/2 − dz² is +0.01, with z along the axis of Vzz; Au5's d orbitals hold 9.79 electrons, and dxy + dx²−y² − (dxz + dyz)/2 − dz² is +0.01, with z along the axis of Vzz. These counts move charge from anions to cations, so they compare only between sites with like neighbours, and to about 0.03 electron. A positive imbalance makes Vzz more positive, but uneven p orbitals, which aren't counted, often outweigh it.", "The isomer shift is against a source in Pt, from the density at the nucleus by a straight line that is fitted to the measured shifts of 12 sites. It misses those by nearly a fifth of their range, so the shift isn't given as a value."]}, "run_times": {"this_property": ["r²SCAN single point with electric field gradients (11 atoms, 1,080 k-points): 53 s on 16 vCPUs (Intel Xeon).", "r²SCAN single point with electric field gradients on a coarser k-mesh as a check (11 atoms, 450 k-points): 59 s on 4 vCPUs (Intel Xeon).", "r²SCAN single point (11 atoms, 450 k-points): 18 s on 16 vCPUs (AMD EPYC).", "Together these used 23 vCPU-minutes."]}}